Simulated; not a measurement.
{"formula": "AlAsSe3", "space_group": "C2/m", "property": "large polarons", "method": {"name": "r²SCAN+rVV10, by Fröhlich's model and Feynman's solution of it, from the band masses, the Born charges and the vibrations at Γ, with the response to a field in r²SCAN", "program": "dft", "known_error": "In our tests on six simple semiconductors and halides, the electrons' coupling lay within 20% of the value that follows from measurements in five (listed by Devreese, arXiv:cond-mat/0004497) and was half of it in CuCl (whose measured phonon we took from memory), and holes, edges of d or f bands and compounds of Pb, Bi or Po weren't tested."}, "notes": ["Spin–orbit coupling is left out. Where an edge is made of the levels of As or Se, other than s levels, it can change that carrier's mass severalfold, and the other values change with the mass.", "Masses are in electron masses, at the polar phonons' energy from each band edge, and α is the Fröhlich coupling. The model leaves out short-range forces, which can trap a carrier whatever its α.", "Here k is in the reciprocal vectors of the cell that is given."], "caution": "Some of these results are doubtful; see the notes after them.", "structure": {"cell": {"a": 17.169, "b": 3.52, "c": 10.096, "beta": 119.74}, "sites": [["Al", "4i", 0.1634, 0, 0.4056], ["As", "4i", 0.4473, 0, 0.2508], ["Se", "4i", 0.1409, 0, 0.9237], ["Se", "4i", 0.3017, 0, 0.3954], ["Se", "4i", 0.4249, 0, 0.7931]], "relaxed_in": "r²SCAN+rVV10", "starting_structure": "a calculated one from the Alexandria database"}, "values": {"electron_frohlich_coupling": 0.51, "electron_polaron_binding_meV": 16, "electron_polaron_mass_m_e": 0.33, "hole_frohlich_coupling": null, "hole_polaron_binding_meV": null, "hole_polaron_mass_m_e": null, "mean_longitudinal_polar_phonon_meV": 33}, "ground_state": {"method": "r²SCAN+rVV10", "program": "dft", "energy_above_hull_meV_per_atom": 82, "magnetic_order": "none"}, "notes_on_the_results": {"notes": ["ε∞ is 6.41 and ε₀ is 8.73, and 1/ε∞ − 1/ε₀, as a mean over directions, is 0.0394. The longitudinal polar modes that screen most lie between 13 and 45 meV. One mean stands for them only roughly.", "Electrons, at the zone-boundary point k = (1, 0, −0.5): the conductivity mass is 0.29, and α uses ⟨√m⟩² = 0.42. Summed over the polar modes, α is 0.51, and with a mean phonon of 32 meV the length √(ħ/2mω) is 16.9 Å. The polaron is bound by 16.5 meV, and its mass is 0.33. With the band's anisotropy, the coupling is taken to add to the polaron's mass as α = 0.77 would in a round band. By direction and band, the masses run from about 0.13 to 4.1 or more, so one mass stands for them only roughly.", "Holes, at the zone-boundary point k = (1, 0, −0.5): their bands are flat in some direction, so they have no mass, and the model doesn't apply.", "With so narrow a calculated gap, ε∞ and a light band's mass can be far off, and the polarons' values with them.", "The remaining notes are on the crystal's structure and ground state.", "At its size, the gap in r²SCAN+rVV10 is typically 20 to 40% too narrow, by our tests, and can be under half the real one."]}, "run_times": {"this_property": ["r²SCAN+rVV10 finite-difference Γ-point phonons with their ground state (10 atoms, 81 k-points): 3.0 min on 16 vCPUs (Intel Xeon).", "r²SCAN DFPT permittivity and Born charges with their ground state (10 atoms, 81 k-points, 648-point k-mesh for the density and further k-points of its own for the field's response): 2.8 min on 16 vCPUs (AMD EPYC).", "r²SCAN+rVV10 single point with band energies (10 atoms, 40 k-points, bands at 105 k-points): 14 s on 16 vCPUs (Intel Xeon).", "Together these used 97 vCPU-minutes."]}}